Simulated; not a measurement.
{"series": "Ions by the loss of Cl from TaClₙBr2, in the gas", "what_changes": "the number of Cl ligands, n", "about": "These values are gathered from the members' own records, and the series may have further members that aren't given here. A pair of members is compared in the methods that have both. The methods disagree on it if two put it in opposite orders, each by more than any stated margin, and it's otherwise too close to tell if one is within that margin. Signs are counted likewise. A percentage is null where the mean size is within the margin. Agreement between methods doesn't show that they're right.", "quantities": [{"quantity": "the threshold at 0 K of dissociative attachment, with the electron on what is lost, in eV", "methods_and_checks": ["A threshold is the least energy that an electron has to bring for the parts at rest, with no barrier or resonance calculated, and a negative one means that the step gives out energy. Single points in PySCF, in a triple-zeta basis with diffuse functions (quadruple zeta for CCSD(T)), on ωB97X-D3(BJ) structures, with a shared spin–orbit shift and, unless the value is vertical, zero-point energy. A member may never have been made. Each ion has the lowest form that any start reached. Other isomers weren't searched for, and may lie lower. Thresholds of attachment aren't checked against measurements."], "members": [{"member": "e⁻ + TaClBr2 → TaBr2 + Cl⁻", "note": "The methods disagree on the spin of TaClBr2: the singlet is lower in ωB97M-V, by up to 0.02 eV. The relaxed TaClBr2 is taken as the triplet in every method. The doublet of TaBr2 lies too close to its quartet to be sure of its spin.", "ωB97M-V": 1.22, "PBE0-D3(BJ)": 1.21, "r²SCAN-D4": 1.25, "B2GP-PLYP-D3(BJ)": 1.26, "CCSD(T)": 1.15}, {"member": "e⁻ + TaCl2Br2 → TaClBr2 + Cl⁻", "note": "The methods disagree on the spin of TaClBr2: the singlet is lower in ωB97M-V, by up to 0.02 eV. The relaxed TaClBr2 is taken as the triplet in every method.", "ωB97M-V": 0.86, "PBE0-D3(BJ)": 0.94, "r²SCAN-D4": 0.98, "B2GP-PLYP-D3(BJ)": 1.04, "CCSD(T)": 0.89}, {"member": "e⁻ + TaCl3Br2 → TaCl2Br2 + Cl⁻", "ωB97M-V": -0.12, "PBE0-D3(BJ)": 0.08, "r²SCAN-D4": 0.16, "B2GP-PLYP-D3(BJ)": 0.19, "CCSD(T)": 0.03}], "agreement": {"margin": 0.05, "all methods": {"on_each_member's_sign": {"agree": 2, "disagree": 1}, "on_each_pair's_order": {"agree": 3, "disagree": 0}}, "PBE0-D3(BJ) against ωB97M-V": {"on_each_member's_sign": {"agree": 2, "disagree": 1}, "on_each_pair's_order": {"agree": 3, "disagree": 0}, "mean_difference": 0.09, "mean_absolute_difference_as_percent_of_the_mean_size": 13.2, "mean_absolute_difference_in_changes_between_members_as_percent_of_their_mean_size": 15.7}, "r²SCAN-D4 against ωB97M-V": {"on_each_member's_sign": {"agree": 2, "disagree": 1}, "on_each_pair's_order": {"agree": 3, "disagree": 0}, "mean_difference": 0.143, "mean_absolute_difference_as_percent_of_the_mean_size": 19.5, "mean_absolute_difference_in_changes_between_members_as_percent_of_their_mean_size": 18.7}, "B2GP-PLYP-D3(BJ) against ωB97M-V": {"on_each_member's_sign": {"agree": 2, "disagree": 1}, "on_each_pair's_order": {"agree": 3, "disagree": 0}, "mean_difference": 0.177, "mean_absolute_difference_as_percent_of_the_mean_size": 24.1, "mean_absolute_difference_in_changes_between_members_as_percent_of_their_mean_size": 20.1}, "CCSD(T) against ωB97M-V": {"on_each_member's_sign": {"agree": 2, "disagree": 0, "too_close_to_tell": 1}, "on_each_pair's_order": {"agree": 3, "disagree": 0}, "mean_difference": 0.0367, "mean_absolute_difference_as_percent_of_the_mean_size": 11.4, "mean_absolute_difference_in_changes_between_members_as_percent_of_their_mean_size": 16.4}}}, {"quantity": "the threshold at 0 K of dissociative ionisation, in eV", "methods_and_checks": ["A threshold is the least energy that an electron has to bring for the parts at rest, with no barrier or resonance calculated, and a negative one means that the step gives out energy. Single points in PySCF, in a triple-zeta basis with diffuse functions (quadruple zeta for CCSD(T)), on ωB97X-D3(BJ) structures, with a shared spin–orbit shift and, unless the value is vertical, zero-point energy. A member may never have been made. Each ion has the lowest form that any start reached. Other isomers weren't searched for, and may lie lower. The check that follows covers only the members that are marked as within it. On 16 measured thresholds of dissociative ionisation (of halomethanes, three hydrides and three carbonyls), ωB97M-V is off by a mean of 0.25 eV (2.1%), which passes the limit of 3% that was set beforehand, as do its trends."], "members": [{"member": "e⁻ + TaClBr2 → TaBr2⁺ + Cl + 2 e⁻", "note": "The methods disagree on the spin of TaClBr2: the singlet is lower in ωB97M-V, by up to 0.02 eV. The relaxed TaClBr2 is taken as the triplet in every method.", "ωB97M-V": 12.39, "PBE0-D3(BJ)": 12.31, "r²SCAN-D4": 12.34, "B2GP-PLYP-D3(BJ)": 12.27, "CCSD(T)": 12.33}, {"member": "e⁻ + TaCl2Br2 → TaClBr2⁺ + Cl + 2 e⁻", "ωB97M-V": 11.85, "PBE0-D3(BJ)": 11.78, "r²SCAN-D4": 11.77, "B2GP-PLYP-D3(BJ)": 11.74, "CCSD(T)": 11.71}, {"member": "e⁻ + TaCl3Br2 → TaCl2Br2⁺ + Cl + 2 e⁻", "ωB97M-V": 10.62, "PBE0-D3(BJ)": 10.59, "r²SCAN-D4": 10.61, "B2GP-PLYP-D3(BJ)": 10.56, "CCSD(T)": 10.55}], "agreement": {"margin": 0.05, "all methods": {"on_each_member's_sign": {"agree": 3, "disagree": 0}, "on_each_pair's_order": {"agree": 3, "disagree": 0}}, "PBE0-D3(BJ) against ωB97M-V": {"on_each_member's_sign": {"agree": 3, "disagree": 0}, "on_each_pair's_order": {"agree": 3, "disagree": 0}, "mean_difference": -0.06, "mean_absolute_difference_as_percent_of_the_mean_size": 0.5, "mean_absolute_difference_in_changes_between_members_as_percent_of_their_mean_size": 2.8}, "r²SCAN-D4 against ωB97M-V": {"on_each_member's_sign": {"agree": 3, "disagree": 0}, "on_each_pair's_order": {"agree": 3, "disagree": 0}, "mean_difference": -0.0467, "mean_absolute_difference_as_percent_of_the_mean_size": 0.4, "mean_absolute_difference_in_changes_between_members_as_percent_of_their_mean_size": 4.0}, "B2GP-PLYP-D3(BJ) against ωB97M-V": {"on_each_member's_sign": {"agree": 3, "disagree": 0}, "on_each_pair's_order": {"agree": 3, "disagree": 0}, "mean_difference": -0.0967, "mean_absolute_difference_as_percent_of_the_mean_size": 0.8, "mean_absolute_difference_in_changes_between_members_as_percent_of_their_mean_size": 3.4}, "CCSD(T) against ωB97M-V": {"on_each_member's_sign": {"agree": 3, "disagree": 0}, "on_each_pair's_order": {"agree": 3, "disagree": 0}, "mean_difference": -0.09, "mean_absolute_difference_as_percent_of_the_mean_size": 0.8, "mean_absolute_difference_in_changes_between_members_as_percent_of_their_mean_size": 4.5}}}, {"quantity": "the threshold at 0 K of dissociative attachment, with the electron on what remains, in eV", "methods_and_checks": ["A threshold is the least energy that an electron has to bring for the parts at rest, with no barrier or resonance calculated, and a negative one means that the step gives out energy. Single points in PySCF, in a triple-zeta basis with diffuse functions (quadruple zeta for CCSD(T)), on ωB97X-D3(BJ) structures, with a shared spin–orbit shift and, unless the value is vertical, zero-point energy. A member may never have been made. Each ion has the lowest form that any start reached. Other isomers weren't searched for, and may lie lower. Thresholds of attachment aren't checked against measurements."], "members": [{"member": "e⁻ + TaClBr2 → TaBr2⁻ + Cl", "note": "The methods disagree on the spin of TaClBr2: the singlet is lower in ωB97M-V, by up to 0.02 eV. The relaxed TaClBr2 is taken as the triplet in every method. The methods disagree on the spin of TaBr2⁻: the singlet is lower in r²SCAN-D4, by up to 0.07 eV. The relaxed TaBr2⁻ is taken as the triplet in every method.", "ωB97M-V": 2.92, "PBE0-D3(BJ)": 3.21, "r²SCAN-D4": 3.43, "B2GP-PLYP-D3(BJ)": 3.04, "CCSD(T)": 2.89}, {"member": "e⁻ + TaCl2Br2 → TaClBr2⁻ + Cl", "ωB97M-V": 2.84, "PBE0-D3(BJ)": 2.86, "r²SCAN-D4": 3.01, "B2GP-PLYP-D3(BJ)": 3.04, "CCSD(T)": 2.8}, {"member": "e⁻ + TaCl3Br2 → TaCl2Br2⁻ + Cl", "ωB97M-V": 1.39, "PBE0-D3(BJ)": 1.66, "r²SCAN-D4": 1.88, "B2GP-PLYP-D3(BJ)": 1.84, "CCSD(T)": 1.58}], "agreement": {"margin": 0.05, "all methods": {"on_each_member's_sign": {"agree": 3, "disagree": 0}, "on_each_pair's_order": {"agree": 2, "disagree": 0, "too_close_to_tell": 1}}, "PBE0-D3(BJ) against ωB97M-V": {"on_each_member's_sign": {"agree": 3, "disagree": 0}, "on_each_pair's_order": {"agree": 3, "disagree": 0}, "mean_difference": 0.193, "mean_absolute_difference_as_percent_of_the_mean_size": 8.1, "mean_absolute_difference_in_changes_between_members_as_percent_of_their_mean_size": 17.6}, "r²SCAN-D4 against ωB97M-V": {"on_each_member's_sign": {"agree": 3, "disagree": 0}, "on_each_pair's_order": {"agree": 3, "disagree": 0}, "mean_difference": 0.39, "mean_absolute_difference_as_percent_of_the_mean_size": 16.4, "mean_absolute_difference_in_changes_between_members_as_percent_of_their_mean_size": 22.2}, "B2GP-PLYP-D3(BJ) against ωB97M-V": {"on_each_member's_sign": {"agree": 3, "disagree": 0}, "on_each_pair's_order": {"agree": 2, "disagree": 0, "too_close_to_tell": 1}, "mean_difference": 0.257, "mean_absolute_difference_as_percent_of_the_mean_size": 10.8, "mean_absolute_difference_in_changes_between_members_as_percent_of_their_mean_size": 21.6}, "CCSD(T) against ωB97M-V": {"on_each_member's_sign": {"agree": 3, "disagree": 0}, "on_each_pair's_order": {"agree": 3, "disagree": 0}, "mean_difference": 0.04, "mean_absolute_difference_as_percent_of_the_mean_size": 3.6, "mean_absolute_difference_in_changes_between_members_as_percent_of_their_mean_size": 15.0}}}]}